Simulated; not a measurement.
{"film": "Cu", "face": "Cu(111)", "precursor": "Cu(hfac)(vtms)", "co_reactants": ["O3", "H2"], "abbreviations": {"vtms": "vinyltrimethylsilane, SiC5H12", "Hhfac": "hexafluoroacetylacetone (enol), C5H2O2F6", "hfac": "hexafluoroacetylacetonate, C5HO2F6"}, "about": "A calculated cycle of thermal atomic layer deposition (ALD), in growth on one face of the film itself, so it says nothing of nucleation on another material. Its values are calculated, and use a measurement only where they say so. The precursor and the process may never have been tried, and volatility wasn't calculated. * marks an adsorbed species, (g) a gas and (s) a solid. Formulas show which atoms are joined, and no multiple bonds.", "caveat": "In rev-vdW-DF2's tests of this slab with Cl, CO and an adatom, a finer k-mesh than the energies' moved an energy of adsorption by up to 0.02 eV (1.4%), a wider cell (where the site was the same) by 0.03 eV (2.2%), and more held layers by 0.04 eV (3.0%), where the percentages are of those energies' mean size.", "series": ["Thermal ALD on Cu(111) with O3 and then H2, in which the metal's precursor changes", "Thermal ALD on Cu(111) from Cu(hfac)(vtms), in which the co-reactant changes", "Thermal ALD from Cu(hfac)(vtms) and O3 and then H2, in which the film or its face changes"], "method": {"slab": "The slab was cut from the crystal at rev-vdW-DF2's lattice (a = 3.608 Å), and is 6.2 Å thick, with its lowest 50% of atoms held.", "dft": "Plane-wave PAW DFT in our DFT code. Each adsorbed fragment and each step was calculated alone on a slab about 11 to 14 Å wide. Learned potentials proposed poses and paths, and rev-vdW-DF2 gave the structures and the adsorbates' harmonic vibrations. r²SCAN+rVV10, optB88-vdW and RPBE are single points on those. optB88-vdW is close kin to rev-vdW-DF2, so their agreement shows little. RPBE has no dispersion, and can leave a molecule unbound on those structures, which acts as a false barrier to its landing, so its kinetics means little for bulky precursors.", "network": "The steps were listed by rule: the loss of each ligand, the scissions of small fragments, chosen transfers of H and of ligands, and the ways to volatile products. A step outside that list may be faster. A metal complex or silane that any of our cycles doses is taken only in the pose in which it lands, even where a step makes it on the face. Some have a form that is lower by 0.2 to about 2 eV, so such a step can be far too slow. A larger ligand breaks down only by the one or two routes that a rough search with the learned potential PET-MAD found easiest, and takes H in one order. That choice matters: for one Ru precursor, adding other cycles' carbon fragments cut the growth 7 to 600 times, and the precursor's own deposition thousands of times.", "rates": "Harmonic transition-state theory, on the adsorbates' own modes less a saddle's lowest, with those under 50 cm⁻¹ raised to that, and ideal gases with their full entropy. There's no tunnelling, and equivalent paths count once. Diffusion and a molecule's landing in its adsorbed state are assumed to have no barrier. An atom joins or leaves a solid, with no barrier, as a bare adatom. On a flat face a lone one usually lies well above the solid, so the last ligand may leave more easily at a real step or island. A metal atom can also do so with one of the face's O, as at a kink, and in a further run with one halogen. Either can give etching, which may or may not be real. Where DFT's layers of a compound film's own elements, or of Al or Zn, gather into islands, atoms also pass straight between those and the solids, which can speed etching as well as growth, though a step's values are a lone adatom's. Other atoms first have to leave theirs.", "simulation": "Our own mean-field rate equations, with 15 sites a nm² and nothing fitted to measurements, ran from the clean face for up to 100 cycles. Residues can go on building up for thousands, so even a growth that isn't marked as still changing may later fall, or stop. By-products never return, one with a metal, Si or B but no C or H leaves no faster than its vapour pressure in that functional allows (where it isn't also a reactant, and the calculated solids and 100 Pa of O2 can make it up; RPBE's is often many powers of ten above the others', and can give false etching), and the face keeps its structure. In a cycle, residues stay on top and block the face, and a solid that their chemical potentials favour is only noted. The precursor was also run by itself, on the steps that all its cycles on this face share, and once more with its metal's carbides, nitrides, oxides and phosphides free to grow and one atomic layer of the film within reach. Any carbon of its own can also become graphite, with no barrier, in a third such run, and in no other. In those three its own O, and its N except on a nitride, are crowded as its other fragments are. No other solid has a surface of its own, so the model can miss the growth of an oxide that ends a real window. The cycles ended sooner only where they repeated exactly, or were very slow to integrate. Any others are marked as still changing if their deposit varied by over 5% plus 0.005 atoms a nm² in the last 30, unless they swing. A swing's mean can depend on the time steps. Bare foreign adatoms that are under 1e-20 a site name no solid, unless the face also holds islands of them, or bare carbon chains.", "crowding": "A fragment's binding weakens as in DFT's layers of it, or of one with the same two or more atoms other than H, and steeply beyond the densest, which a small cell can make too sharp for a large ligand. Any other, and NH3, is raised by the layer's spreading pressure times its van der Waals footprint, and if it's volatile by at most its binding. Any attraction in DFT's layers is left out, unless single atoms gather into islands. A gas with a calculated vapour pressure counts as volatile above 1e-4 Pa, a sharp switch that can itself start or stop the growth. Only this cycle's own layers lend their curves, so another cycle on this face may crowd the same fragment differently. A molecule that may lie on top of the layer takes almost no room, so one that evaporates slowly can pile up past a layer. A metal complex's saddle is raised as its reactants are, and any other by the mean of its two sides. There are no hydrogen bonds between unlike species, so NH3 and H2O are hindered too much. In 5678 of our rev-vdW-DF2 calculations of a fragment or a saddle in a layer of another, made after this rule was chosen, the mean rise was 0.52 eV, and 0.80 eV by this rule, whose mean error was 0.50 eV (77% of the rises' mean size). 40% of those layers were of O, CO, Cl or F, and 75% on pure metals. A full layer can jam, since a step's products need their whole size in it, which can give a false lack of growth. Growth can be very sensitive to those sizes: making one residue 7% smaller cut one cycle's a hundredfold, and giving fragments that differ only in H their own sizes, in place of one, moved some onsets by over 200 K, in several functionals alike. The model also assumes that H crowds only H, that bare metal atoms crowd only each other, that a co-reactant's own O, N, halogen, Si, B, Al or Zn species crowd only each other (but for O beside a halide or oxide precursor), and that all the rest crowd each other. In DFT's layers those groups do crowd each other. The assumption stands in for a real layer's defects and for reactions on top of it, so the groups' amounts can add up to more than a real face holds. One further run has a single group. Where a layer was calculated in two cells, and its lone fragment binds more strongly in the wider one than in the narrower, that gain is left out, as is any smaller repulsion."}, "checks_against_measurements": ["This model missed our pass mark against published processes (70% of each outcome right, and temperatures within 50 K, better than guessing their median and 75% in order). So did an earlier version, whose cases guided its changes. It ran at its own doses, on flat faces, and is fitted to no case, but wasn't built blind to any. Growth counted, self-limited or not, at any temperature that the paper tried, unless one foreign solid stayed favoured. The figures are rev-vdW-DF2's. Its new cases are too few for a pass. Of 6 processes that grew the metal, it grew it in 3, but all of those are just old cases with one more dose. In 6 that grew an oxide or a nitride, it grew no metal, but nothing else either. For 7 precursors, its temperatures of decomposition were a mean 219 K from the published ones (42% of the absolute temperature; +162 K with its sign), or 120 K (23%; +40 K) if their carbon can become graphite, against 85 K for guessing their median. Many of the published ones are only upper bounds, and one is disputed. On the old cases, which are no test of the changes, it grew the metal in 19 of the 24 that did (RPBE in 4, and rev-vdW-DF2 in 2 if every adsorbate crowds every other), and wrongly in 3 of the 11 that didn't. It was off by 78 K (16%; +58 K) in 18 lowest reported temperatures of growth, against 47 K for guessing, and by 267 K (50%; +255 K) in 8 of decomposition, or 126 K (24%; +37 K) with graphite, against 86 K. Most of the processes that grew the metal burn the ligands of Ru, Rh or Ir, and none confirms the model's growth from a chloride, or of a silicide or an aluminide.", "The model also missed our pass mark on published processes for Co, Cu, Ni, Pt, W and four nitrides, with no silicide or aluminide among them. They were listed beforehand, but the model was then changed after runs on closely related cycles, and a few weren't calculated. In rev-vdW-DF2 it grew the metal in 13 of 15 that did (7 if every adsorbate crowds every other, and 4 in RPBE), though two of those were only a Cu precursor's own decomposition. The count stayed at 13 until more of nitrogen's steps were added, which made it 14, but that came after these results had been seen, so the gain is no test. It grew the metal in just 2 of 12 more that had been set aside as poorer tests. It grew a conducting nitride in 2 of 10 that did, and only from 450 °C. Of 28 that gave an oxide, another nitride or nothing, it wrongly grew the conductor in 11 (4 with that crowding), and nothing in 14. With O₂ or O₃ as the only co-reactant, all 12 processes of Co, Cu, Ni and W really gave oxides, but it gave the metal in 7. It was off by a mean 122 K (23% of the absolute temperature; +89 K with its sign) in 11 lowest reported temperatures of growth, most of all on the nitrides, against 79 K for guessing their median. In 11 temperatures of decomposition, many only bounds and none on Cu or Ni, it was off by 264 K (51%; +264 K), or 135 K (26%; +84 K) with graphite, against 66 K.", "Against the tabulated enthalpies of 26 whole reactions of 12 precursors (halides, carbonyls and RuO₄), for each molecule of precursor, the mean absolute error was 1.57 eV (47% of the mean size) in rev-vdW-DF2, 1.59 (47%) in r²SCAN+rVV10, 1.94 (57%) in optB88-vdW and 1.76 (52%) in RPBE. Every one was too far uphill in every method, so the methods' spread doesn't show this error. VASP repeated three of them in all but RPBE, and was a further 0.05 to 0.36 eV uphill (2% to 13% of the error). In rev-vdW-DF2, 93 differences between them of over 0.3 eV (5.1 on average) were 15% off, and 95% had the right sign. So rev-vdW-DF2 missed our pass mark (0.5 eV and 15%). For 3 that burn two precursors' ligands, the mean absolute error was 5.53 eV (8.9% of the mean size) in rev-vdW-DF2, 4.46 (7.1%) in r²SCAN+rVV10, 5.67 (9.1%) in optB88-vdW and 4.88 (7.8%) in RPBE. So rev-vdW-DF2 missed our pass mark (the same).", "Against 15 barriers of small molecules on Ru, Rh, Ir and NiAl, derived from measurements (three are those of functionals that match molecular beams, one of them RPBE), the mean absolute error was 0.41 eV (46% of the mean size) in rev-vdW-DF2, 0.50 (55%) in r²SCAN+rVV10, 0.35 (39%) in optB88-vdW and 0.16 (18%) in RPBE. On average rev-vdW-DF2 put the 7 from the gas 0.56 eV (77%) too low, the 5 splittings on the surface 0.29 eV (31%) too low and the 3 recombinations 0.28 eV (22%) too high. In rev-vdW-DF2, 29 differences between them of over 0.2 eV (0.87 on average) were 58% off, and 86% had the right sign. So rev-vdW-DF2 missed our pass mark (0.2 eV and 25%, with differences under 50% off and 85% right in sign). RPBE met it. Trends between faces are barely tested. No measured case had a halogen, a precursor or a large ligand, or was on Mo or a silicide.", "Against 9 binding energies of H, O and small molecules on Ru, Rh and Ir, derived from measurements, the mean absolute error was 0.33 eV (29% of the mean size) in rev-vdW-DF2, 0.49 (43%) in r²SCAN+rVV10, 0.33 (29%) in optB88-vdW and 0.29 (25%) in RPBE. In rev-vdW-DF2, all of them were too strong. RPBE's error is mostly that of NH₃ and two alkanes, which it binds too weakly or not at all. So rev-vdW-DF2 missed our pass mark (0.2 eV and 25%, with differences under 50% off and 85% right in sign). Trends between faces are barely tested. No measured case had a halogen, a precursor or a large ligand, or was on Mo or a compound."], "this_network": {"fragments": 122, "steps": {"with a saddle": 186, "with no saddle on their lowest proposed path": 1, "with an estimated top": 4, "dropped, since a fragment of theirs falls apart by itself": 1}, "layers": 14}, "how_steps_are_given": "All are for the bare face, and count from reactants that lie apart, so crowding changes them. A rate is the constant times each reactant's coverage, and a landing's is for one site at its dose's pressure. The lists of fastest steps rank only scissions, chosen transfers and desorption, and not additions or most other reverse steps, which may be faster.", "cycle": {"simulation": "rev-vdW-DF2's at 350 °C", "outcome": "self-limited growth", "its last cycle's balance for each Cu atom, to two figures, without traces but with side reactions, which an endless supply of gas can make huge": "1.2 Cu(hfac)(vtms)(g) + 3e+06 O3(g) + 3.5 H2(g) → Cu(s) + 0.17 Cu(hfac)2(g) + 0.05 Hhfac(g) + 1.2 vtms(g) + 0.053 CH2CO(g) + 3.2 CO2(g) + 0.078 C2H2(g) + 0.35 CO(g) + 4.4e+06 O2(g) + 1.3 H2O(g) + 4.6 HF(g)", "route": "One closed route along that cycle's net flows, for one unit of Cu. Others run beside it, so its net reaction needn't be the balance.", "net": {"reaction": "Cu(hfac)(vtms)(g) + 8 O3(g) + 5/2 H2(g) → Cu(s) + vtms(g) + 5 CO2(g) + 8 O2(g) + 6 HF(g)", "electronic energy, and free energy at 200, 300 and 400 °C with each gas at 1 bar, in eV": {"rev-vdW-DF2": [-29.77, -35.69, -36.98, -38.25], "r²SCAN+rVV10": [-33.25, -39.17, -40.46, -41.73], "optB88-vdW": [-30.1, -36.02, -37.31, -38.59], "RPBE": [-32.08, -38.0, -39.29, -40.56]}, "by_other_methods": {"about": "Enthalpy at 298 K, partly from measurement. The gases and the solid's free atoms are in each method, in Gaussians, with rev-vdW-DF2's vibrations. It has no spin–orbit coupling, whose lowering of a heavy atom would put deposition further downhill. No rate or simulation uses it. Against the tabulated enthalpies of 12 reductions of gaseous halides and oxides by H₂, the mean absolute error was 0.46 eV (20% of the mean size) in ωB97M-V, 0.55 (23%) in ωB97M(2) and 0.35 (15%) in CCSD(T). So ωB97M-V missed our pass mark (0.5 eV and 15%). On the 26 reactions by which the slabs' methods were checked, the mean absolute error was 0.72 eV (21% of the mean size) in ωB97M-V, 0.85 (25%) in ωB97M(2) and 0.32 (9.4%) in CCSD(T). On the 3 that burn ligands, the mean absolute error was 1.68 eV (2.7% of the mean size) in ωB97M-V, 1.68 (2.7%) in ωB97M(2) and 0.32 (2.1%) in CCSD(T) (on the 1 that gave a value). No scored case had Rh or Ir.", "enthalpy_at_25_°C_eV": {"CCSD(T)": -32.81, "ωB97M-V": -35.12, "ωB97M(2)": -34.83}}}, "doses": [{"dose": "Cu(hfac)(vtms)", "sum": "Cu(hfac)(vtms)(g) → Cu(s) + CF3C(O)CC(CF3)O* + vtms(g) + 1/2 H2(g)", "steps": [{"step": "Cu(hfac)(vtms)(g) → Cu(hfac)(vtms)*", "rev-vdW-DF2": [-1.21, 0.0, 3.6, 3.6, 3.5], "r²SCAN+rVV10": [-1.69, 0.0, 3.6, 3.6, 3.5], "optB88-vdW": [-1.57, 0.0, 3.6, 3.6, 3.5], "RPBE": [0.81, 0.81, -10.1, -8.4, -7.2]}, {"step": "Cu(hfac)(vtms)* → Cu(vtms)* + hfac*", "rev-vdW-DF2": [0.3, 0.3, 10.7, 11.3, 11.7], "r²SCAN+rVV10": [0.18, 0.18, 11.9, 12.1, 12.2], "optB88-vdW": [0.41, 0.41, 9.4, 10.3, 10.9], "RPBE": [0.07, 0.07, 12.7, 12.7, 12.8], "bonds_at_the_saddle": "Cu–O 2.42 Å", "log10_prefactor": 13.9}, {"step": "hfac* → CF3C(O)CC(CF3)O* + H*", "rev-vdW-DF2": [0.37, 1.15, 1.7, 3.6, 4.9], "r²SCAN+rVV10": [0.22, 1.15, 1.8, 3.6, 4.9], "optB88-vdW": [0.46, 1.26, 0.6, 2.6, 4.1], "RPBE": [0.62, 1.3, 0.2, 2.3, 3.8], "bonds_at_the_saddle": "C–H 1.70 Å", "log10_prefactor": 13.7}, {"step": "Cu(vtms)* → Cu* + vtms*", "note": "Its top is the highest of several saddles.", "rev-vdW-DF2": [0.73, 0.81, 4.4, 5.9, 7.0], "r²SCAN+rVV10": [0.72, 0.84, 4.2, 5.7, 6.8], "optB88-vdW": [0.73, 0.79, 4.7, 6.2, 7.2], "RPBE": [1.13, 1.13, 0.9, 3.1, 4.6], "bonds_at_the_saddle": "Cu–C 3.09 Å", "log10_prefactor": 13.1}, {"step": "vtms* → vtms(g)", "rev-vdW-DF2": [0.59, 0.59, 11.5, 12.5, 13.1], "r²SCAN+rVV10": [0.9, 0.9, 8.2, 9.7, 10.8], "optB88-vdW": [0.66, 0.66, 10.7, 11.8, 12.6], "RPBE": [-0.61, 0.0, 13.0, 13.1, 13.1], "log10_prefactor": 17.7}, {"step": "2 H* → H2*", "times": "1/2", "rev-vdW-DF2": [0.37, 0.91, 4.5, 6.2, 7.4], "r²SCAN+rVV10": [0.67, 1.01, 3.6, 5.4, 6.7], "optB88-vdW": [0.27, 0.94, 4.3, 6.0, 7.2], "RPBE": [0.19, 0.94, 4.3, 6.0, 7.2], "bonds_at_the_saddle": "H–H 1.00 Å", "log10_prefactor": 14.2}, {"step": "H2* → H2(g)", "times": "1/2", "rev-vdW-DF2": [0.04, 0.04, 11.2, 11.1, 11.0], "r²SCAN+rVV10": [0.05, 0.05, 11.1, 11.1, 11.0], "optB88-vdW": [0.05, 0.05, 11.1, 11.0, 11.0], "RPBE": [-0.02, 0.0, 11.9, 11.6, 11.5], "log10_prefactor": 11.4}, {"step": "Cu* → Cu(s)", "reaction_energy_eV": {"rev-vdW-DF2": -0.81, "r²SCAN+rVV10": -0.97, "optB88-vdW": -0.76, "RPBE": -0.7}}]}, {"dose": "O3", "sum": "CF3C(O)CC(CF3)O* + 8 O3(g) → 5 CO2(g) + 8 O2(g) + 6 F*", "steps": [{"step": "CF3C(O)CC(CF3)O* → CF2C(O)CC(CF3)O* + F*", "rev-vdW-DF2": [0.59, 0.94, 3.6, 5.3, 6.5], "r²SCAN+rVV10": [0.36, 0.93, 3.6, 5.3, 6.5], "optB88-vdW": [0.58, 0.91, 3.9, 5.5, 6.7], "RPBE": [0.94, 1.16, 1.2, 3.3, 4.8], "bonds_at_the_saddle": "C–F 1.98 Å", "log10_prefactor": 13.5}, {"step": "O3(g) → O3*", "times": "8", "rev-vdW-DF2": [-2.43, 0.0, 5.1, 5.0, 5.0], "r²SCAN+rVV10": [-3.0, 0.0, 5.1, 5.0, 5.0], "optB88-vdW": [-2.55, 0.0, 5.1, 5.0, 5.0], "RPBE": [-1.52, 0.0, 5.1, 5.0, 5.0]}, {"step": "O3* → O2* + O*, with no saddle by assumption", "times": "8", "note": "Many starts of O3* fell apart as they relaxed on the learned potential PET-MAD, so the simulation lets it split and rejoin with no saddle, beside any path that has one. DFT didn't test that.", "reaction_energy_eV": {"rev-vdW-DF2": -1.63, "r²SCAN+rVV10": -1.96, "optB88-vdW": -1.66, "RPBE": -1.41}}, {"step": "CF2C(O)CC(CF3)O* + O* → CF3C(O)CC(O)CF2O*", "rev-vdW-DF2": [-1.18, 0.25, 9.9, 10.4, 10.7], "r²SCAN+rVV10": [-1.17, 0.42, 8.1, 8.9, 9.4], "optB88-vdW": [-1.2, 0.21, 10.3, 10.7, 11.0], "RPBE": [-1.24, 0.18, 10.6, 11.0, 11.3], "bonds_at_the_saddle": "C–O 2.35 Å", "log10_prefactor": 12.6}, {"step": "CF3C(O)CC(O)CF2O* → CF3C(O)CC(O)CFO* + F*", "rev-vdW-DF2": [-0.41, 0.25, 10.3, 10.7, 11.0], "r²SCAN+rVV10": [-0.44, 0.23, 10.5, 10.9, 11.2], "optB88-vdW": [-0.45, 0.24, 10.4, 10.8, 11.1], "RPBE": [-0.57, 0.4, 8.7, 9.4, 9.9], "bonds_at_the_saddle": "C–F 1.66 Å", "log10_prefactor": 12.9}, {"step": "CF3C(O)CC(O)CFO* + O* → CF3C(O)CC(O)CF(O)O*", "rev-vdW-DF2": [0.27, 0.63, 5.7, 6.8, 7.6], "r²SCAN+rVV10": [0.13, 0.69, 5.0, 6.3, 7.1], "optB88-vdW": [0.31, 0.63, 5.7, 6.8, 7.6], "RPBE": [0.66, 0.75, 4.4, 5.7, 6.7], "bonds_at_the_saddle": "C–O 1.79 Å", "log10_prefactor": 12.3}, {"step": "CF3C(O)CC(O)CF(O)O* → CF3C(O)CCO* + OCFO*", "rev-vdW-DF2": [-1.28, 0.5, 8.4, 9.3, 9.9], "r²SCAN+rVV10": [-1.02, 0.68, 6.4, 7.7, 8.5], "optB88-vdW": [-1.33, 0.48, 8.6, 9.5, 10.1], "RPBE": [-2.13, 0.33, 10.2, 10.8, 11.2], "bonds_at_the_saddle": "C–C 1.93 Å", "log10_prefactor": 13.6}, {"step": "CF3C(O)CCO* + O* → CF3C(O)CC(O)O*", "rev-vdW-DF2": [-0.22, 0.32, 8.9, 9.4, 9.8], "r²SCAN+rVV10": [-0.28, 0.38, 8.2, 8.9, 9.4], "optB88-vdW": [-0.17, 0.34, 8.7, 9.3, 9.7], "RPBE": [0.05, 0.45, 7.5, 8.3, 8.9], "bonds_at_the_saddle": "C–O 2.00 Å", "log10_prefactor": 12.3}, {"step": "CF3C(O)CC(O)O* → CF2C(O)CC(O)O* + F*", "rev-vdW-DF2": [0.66, 0.84, 4.4, 6.0, 7.0], "r²SCAN+rVV10": [0.55, 0.81, 4.7, 6.2, 7.2], "optB88-vdW": [0.64, 0.81, 4.8, 6.3, 7.3], "RPBE": [0.8, 1.04, 2.3, 4.2, 5.5], "bonds_at_the_saddle": "C–F 2.01 Å", "log10_prefactor": 13.4}, {"step": "CF2C(O)CC(O)O* + O* → OC(O)CC(O)CF2O*", "rev-vdW-DF2": [-1.15, 0.19, 10.3, 10.7, 10.9], "r²SCAN+rVV10": [-1.24, 0.23, 9.9, 10.3, 10.6], "optB88-vdW": [-1.13, 0.16, 10.6, 10.9, 11.1], "RPBE": [-0.99, 0.3, 9.1, 9.7, 10.1], "bonds_at_the_saddle": "C–O 2.36 Å", "log10_prefactor": 12.3}, {"step": "OC(O)CC(O)CF2O* → OC(O)CC(O)CFO* + F*", "rev-vdW-DF2": [-0.55, 0.12, 11.5, 11.7, 11.8], "r²SCAN+rVV10": [-0.43, 0.14, 11.2, 11.5, 11.7], "optB88-vdW": [-0.63, 0.09, 11.7, 11.9, 12.0], "RPBE": [-1.02, 0.16, 11.0, 11.3, 11.5], "bonds_at_the_saddle": "C–F 1.60 Å", "log10_prefactor": 12.7}, {"step": "OC(O)CC(O)CFO* → OC(O)CC(O)CO* + F*", "rev-vdW-DF2": [0.56, 1.4, 3.5, 5.1], "r²SCAN+rVV10": [0.39, 1.26, 1.0, 3.2, 4.8], "optB88-vdW": [0.53, 1.19, 1.7, 3.8, 5.3], "RPBE": [0.75, 1.4, -0.5, 2.0, 3.8], "bonds_at_the_saddle": "C–F 1.68 Å", "log10_prefactor": 14.3}, {"step": "OC(O)CC(O)CO* + O* → OC(O)C(O)CC(O)O*", "rev-vdW-DF2": [-0.91, 0.42, 7.7, 8.5, 9.1], "r²SCAN+rVV10": [-1.04, 0.36, 8.3, 9.0, 9.5], "optB88-vdW": [-0.87, 0.4, 8.0, 8.7, 9.2], "RPBE": [-0.66, 0.72, 4.5, 5.9, 6.8], "bonds_at_the_saddle": "C–O 2.28 Å", "log10_prefactor": 12.2}, {"step": "OC(O)C(O)CC(O)O* → CC(O)C(O)O* + CO2*", "rev-vdW-DF2": [0.2, 0.71, 6.2, 7.5, 8.5], "r²SCAN+rVV10": [0.5, 0.86, 4.6, 6.2, 7.3], "optB88-vdW": [0.16, 0.69, 6.4, 7.7, 8.6], "RPBE": [-0.57, 0.5, 8.5, 9.4, 10.0], "bonds_at_the_saddle": "C–C 2.07 Å", "log10_prefactor": 13.8}, {"step": "CC(O)C(O)O* → CCO* + CO2*", "rev-vdW-DF2": [-1.55, 0.09, 12.7, 12.8, 13.0], "r²SCAN+rVV10": [-1.41, 0.11, 12.4, 12.6, 12.8], "optB88-vdW": [-1.6, 0.09, 12.7, 12.8, 12.9], "RPBE": [-2.22, 0.06, 13.0, 13.1, 13.1], "bonds_at_the_saddle": "C–C 1.80 Å", "log10_prefactor": 13.6}, {"step": "OCFO* → CO2* + F*", "rev-vdW-DF2": [-0.13, 0.54, 8.1, 9.1, 9.8], "r²SCAN+rVV10": [-0.1, 0.59, 7.6, 8.7, 9.5], "optB88-vdW": [-0.19, 0.51, 8.5, 9.4, 10.1], "RPBE": [-0.41, 0.51, 8.5, 9.4, 10.0], "bonds_at_the_saddle": "C–F 1.62 Å", "log10_prefactor": 13.9}, {"step": "CCO* + O* → CC(O)O*", "rev-vdW-DF2": [0.86, 1.18, 0.2, 2.4, 3.9], "r²SCAN+rVV10": [1.08, 1.3, -1.1, 1.3, 3.0], "optB88-vdW": [0.9, 1.21, -0.1, 2.1, 3.6], "RPBE": [0.78, 1.28, -0.9, 1.5, 3.1], "bonds_at_the_saddle": "C–O 1.79 Å", "log10_prefactor": 12.8}, {"step": "CC(O)O* → CO2* + C*", "rev-vdW-DF2": [0.43, 0.76, 5.6, 7.0, 8.0], "r²SCAN+rVV10": [0.47, 0.78, 5.4, 6.9, 7.9], "optB88-vdW": [0.41, 0.75, 5.7, 7.1, 8.1], "RPBE": [0.1, 0.69, 6.3, 7.6, 8.5], "bonds_at_the_saddle": "C–C 2.13 Å", "log10_prefactor": 13.7}, {"step": "O2* → O2(g)", "times": "8", "rev-vdW-DF2": [0.99, 0.99, 6.3, 8.0, 9.2], "r²SCAN+rVV10": [1.16, 1.16, 4.5, 6.6, 8.0], "optB88-vdW": [1.06, 1.06, 5.6, 7.4, 8.7], "RPBE": [0.18, 0.18, 13.0, 13.1, 13.1], "log10_prefactor": 16.8}, {"step": "C* + O* → CO*", "rev-vdW-DF2": [-2.74, 0.99, 3.0, 4.8, 6.1], "r²SCAN+rVV10": [-2.49, 1.15, 1.2, 3.3, 4.8], "optB88-vdW": [-2.74, 0.99, 3.0, 4.8, 6.1], "RPBE": [-3.07, 0.97, 3.2, 5.0, 6.2], "bonds_at_the_saddle": "C–O 2.02 Å", "log10_prefactor": 13.5}, {"step": "CO* + O* → CO2*", "rev-vdW-DF2": [-0.66, 0.68, 6.0, 7.2, 8.1], "r²SCAN+rVV10": [-0.32, 0.81, 4.6, 6.1, 7.1], "optB88-vdW": [-0.69, 0.65, 6.3, 7.5, 8.3], "RPBE": [-1.24, 0.62, 6.6, 7.7, 8.6], "bonds_at_the_saddle": "C–O 1.73 Å", "log10_prefactor": 13.2}, {"step": "CO2* → CO2(g)", "times": "5", "rev-vdW-DF2": [0.14, 0.14, 12.6, 12.7, 12.8], "r²SCAN+rVV10": [0.21, 0.21, 11.9, 12.1, 12.2], "optB88-vdW": [0.19, 0.19, 12.1, 12.3, 12.4], "RPBE": [-0.08, 0.0, 13.0, 13.1, 13.1], "log10_prefactor": 14.0}]}, {"dose": "H2", "sum": "3 H2(g) + 6 F* → 6 HF(g)", "steps": [{"step": "H2(g) → H2*", "times": "3", "rev-vdW-DF2": [-0.04, 0.0, 5.8, 5.7, 5.7], "r²SCAN+rVV10": [-0.05, 0.0, 5.8, 5.7, 5.7], "optB88-vdW": [-0.05, 0.0, 5.8, 5.7, 5.7], "RPBE": [0.02, 0.02, 5.8, 5.7, 5.7]}, {"step": "H2* → 2 H*", "times": "3", "rev-vdW-DF2": [-0.37, 0.55, 4.8, 5.6, 6.2], "r²SCAN+rVV10": [-0.67, 0.33, 7.1, 7.5, 7.7], "optB88-vdW": [-0.27, 0.67, 3.5, 4.6, 5.3], "RPBE": [-0.19, 0.75, 2.7, 3.9, 4.7], "bonds_at_the_saddle": "H–H 1.00 Å", "log10_prefactor": 10.4}, {"step": "F* + H* → HF*", "times": "6", "rev-vdW-DF2": [0.23, 1.08, 2.9, 4.8, 6.2], "r²SCAN+rVV10": [0.61, 1.38, -0.3, 2.2, 4.0], "optB88-vdW": [0.25, 1.1, 2.7, 4.7, 6.1], "RPBE": [-0.12, 0.96, 4.2, 5.9, 7.2], "bonds_at_the_saddle": "F–H 1.49 Å", "log10_prefactor": 14.4}, {"step": "HF* → HF(g)", "times": "6", "rev-vdW-DF2": [0.15, 0.15, 11.9, 12.1, 12.2], "r²SCAN+rVV10": [0.2, 0.2, 11.4, 11.6, 11.8], "optB88-vdW": [0.17, 0.17, 11.7, 11.9, 12.0], "RPBE": [0.02, 0.02, 13.0, 13.1, 13.1], "log10_prefactor": 13.4}]}]}, "competing_reactions": {"fastest_steps_of_each_reactant_and_ligand": {"Cu(hfac)(vtms)*": [{"step": "Cu(hfac)(vtms)* → Cu(vtms)* + hfac*", "values": "as above"}, {"step": "Cu(hfac)(vtms)* → Cu(hfac)(vtms)(g)", "rev-vdW-DF2": [1.21, 1.21, 5.1, 7.3, 8.7], "r²SCAN+rVV10": [1.69, 1.69, 0.1, 3.1, 5.2], "optB88-vdW": [1.57, 1.57, 1.3, 4.1, 6.0], "RPBE": [-0.81, 0.0, 13.0, 13.1, 13.1], "log10_prefactor": 17.9}, {"step": "Cu(hfac)(vtms)* + H* → Cu(vtms)* + Hhfac*", "note": "Its top is the highest of several saddles.", "rev-vdW-DF2": [0.4, 0.88, 4.7, 6.2, 7.3], "r²SCAN+rVV10": [0.72, 1.07, 2.7, 4.6, 5.9], "optB88-vdW": [0.51, 0.93, 4.1, 5.7, 6.9], "RPBE": [-0.31, 0.8, 5.5, 6.9, 7.9], "bonds_at_the_saddle": "Cu–O 2.01 Å, O–H 1.31 Å", "log10_prefactor": 14.0}], "O3*": [{"step": "O3* → O2* + O*", "rev-vdW-DF2": [-1.63, 0.03, 12.7, 12.8, 12.8], "r²SCAN+rVV10": [-1.96, 0.07, 12.4, 12.5, 12.6], "optB88-vdW": [-1.66, 0.03, 12.8, 12.8, 12.8], "RPBE": [-1.41, 0.04, 12.6, 12.7, 12.7], "bonds_at_the_saddle": "O–O 1.64 Å", "log10_prefactor": 13.1}, {"step": "O3* → O3(g)", "rev-vdW-DF2": [2.43, 2.43, -8.5, -4.1, -1.1], "r²SCAN+rVV10": [3.0, 3.0, -14.6, -9.1, -5.3], "optB88-vdW": [2.55, 2.55, -9.8, -5.2, -2.0], "RPBE": [1.52, 1.52, 1.2, 3.9, 5.7], "log10_prefactor": 17.2}], "H2*": [{"step": "H2* → H2(g)", "values": "as above"}, {"step": "H2* → 2 H*", "values": "as above"}], "vtms*": [{"step": "vtms* → vtms(g)", "values": "as above"}, {"step": "vtms* → Si(CH3)3* + CH2CH*", "rev-vdW-DF2": [0.44, 0.88, 2.6, 4.2, 5.4], "r²SCAN+rVV10": [0.26, 0.8, 3.5, 5.0, 6.0], "optB88-vdW": [0.54, 0.97, 1.7, 3.5, 4.7], "RPBE": [0.67, 1.17, -0.5, 1.6, 3.2], "bonds_at_the_saddle": "C–Si 2.49 Å", "log10_prefactor": 12.0}, {"step": "vtms* → Si(CH3)2(CHCH2)* + CH3*", "rev-vdW-DF2": [0.35, 1.42, -2.9, -0.3, 1.5], "r²SCAN+rVV10": [0.13, 1.32, -1.9, 0.6, 2.3], "optB88-vdW": [0.47, 1.54, -4.2, -1.4, 0.6], "RPBE": [0.72, 1.84, -7.4, -4.0, -1.7], "bonds_at_the_saddle": "Si–C 2.25 Å", "log10_prefactor": 12.2}], "hfac*": [{"step": "hfac* + O* → CF3C(O)CC(CF3)O* + OH*", "rev-vdW-DF2": [-0.19, 0.71, 6.3, 7.3, 8.1], "r²SCAN+rVV10": [-0.28, 0.77, 5.6, 6.7, 7.6], "optB88-vdW": [-0.12, 0.77, 5.6, 6.8, 7.6], "RPBE": [0.05, 0.87, 4.5, 5.9, 6.8], "bonds_at_the_saddle": "C–H 1.35 Å, H–O 1.30 Å", "log10_prefactor": 13.5}, {"step": "hfac* → CF2C(O)CHC(CF3)O* + F*", "rev-vdW-DF2": [0.14, 0.92, 3.3, 4.9, 6.0], "r²SCAN+rVV10": [-0.16, 0.85, 4.0, 5.5, 6.5], "optB88-vdW": [0.12, 0.87, 3.8, 5.3, 6.4], "RPBE": [0.69, 1.33, -1.2, 1.2, 2.9], "bonds_at_the_saddle": "C–F 1.93 Å", "log10_prefactor": 13.0}, {"step": "hfac* → CF3C(O)CC(CF3)O* + H*", "values": "as above"}]}, "the_precursor_alone": {"gases_given_off_less_taken_up_per_nm2": {"Cu(hfac)(vtms)(g)": -3.3, "vtms(g)": 3.3, "HF(g)": 2.0, "Cu(hfac)2(g)": 0.3, "C2H2(g)": 0.24, "Hhfac(g)": 0.067, "H2(g)": 0.0099}, "left_on_each_nm2": {"CF3C(O)CC(CF3)O*": 2.1, "F*": 1.2, "CCO*": 1.1}, "one_of_its_routes": "Cu(hfac)(vtms)(g) → 1/2 Cu(s) + 1/2 Cu(hfac)2(g) + vtms(g)", "steps": [{"step": "Cu(hfac)(vtms)(g) → Cu(hfac)(vtms)*", "values": "as above"}, {"step": "Cu(hfac)(vtms)* → Cu(vtms)* + hfac*", "values": "as above"}, {"step": "Cu(vtms)* → Cu* + vtms*", "values": "as above"}, {"step": "Cu* + hfac* → Cu(hfac)*", "times": "1/2", "rev-vdW-DF2": [-0.62, 0.06, 11.7, 11.8, 11.9], "r²SCAN+rVV10": [-0.56, 0.12, 11.2, 11.4, 11.5], "optB88-vdW": [-0.59, 0.04, 12.0, 12.1, 12.1], "RPBE": [-1.07, 0.0, 12.4, 12.4, 12.4], "bonds_at_the_saddle": "Cu–O 3.89 Å", "log10_prefactor": 12.4}, {"step": "Cu(hfac)* + hfac* → Cu(hfac)2*", "times": "1/2", "rev-vdW-DF2": [-0.04, 0.06, 11.8, 11.9, 12.0], "r²SCAN+rVV10": [0.01, 0.12, 11.1, 11.3, 11.5], "optB88-vdW": [-0.16, 0.0, 13.0, 12.9, 12.8], "RPBE": [0.17, 0.21, 10.1, 10.5, 10.8], "bonds_at_the_saddle": "Cu–O 2.46 Å", "log10_prefactor": 12.4}, {"step": "Cu(hfac)2* → Cu(hfac)2(g)", "times": "1/2", "rev-vdW-DF2": [1.65, 1.65, 0.3, 3.3, 5.3], "r²SCAN+rVV10": [2.08, 2.08, -4.2, -0.5, 2.1], "optB88-vdW": [2.04, 2.04, -3.8, -0.1, 2.4], "RPBE": [-0.42, 0.0, 13.0, 13.1, 13.1], "log10_prefactor": 17.8}, {"step": "vtms* → vtms(g)", "values": "as above"}, {"step": "Cu* → Cu(s)", "times": "1/2", "values": "as above"}]}, "by_thermodynamics": {"Cu(hfac)(vtms)": {"reaction": "Cu(hfac)(vtms)(g) → SiO2(s) + Cu(s) + 33/4 C(s) + 7/4 CH4(g) + 6 HF(g)", "electronic energy, and free energy at 200, 300 and 400 °C with each gas at 1 bar, in eV": {"rev-vdW-DF2": [-8.85, -13.02, -13.82, -14.61], "r²SCAN+rVV10": [-8.83, -13.0, -13.8, -14.59], "optB88-vdW": [-8.92, -13.08, -13.89, -14.68], "RPBE": [-7.66, -11.83, -12.64, -13.43]}}, "O3": {"reaction": "6 Cu(s) + O3(g) → 3 Cu2O(s)", "electronic energy, and free energy at 200, 300 and 400 °C with each gas at 1 bar, in eV": {"rev-vdW-DF2": [-5.54, -4.78, -4.64, -4.49], "r²SCAN+rVV10": [-6.23, -5.47, -5.32, -5.18], "optB88-vdW": [-6.18, -5.42, -5.28, -5.13], "RPBE": [-4.46, -3.7, -3.56, -3.41]}}, "H2": "none"}, "decomposition_in_the_gas": {"method": "Single points in Gaussian bases in our DFT code, on PBE0-D3(BJ) structures, for the single steps that a search with the learned potential OrbMol-v2 found likeliest. Saddles have transition-state theory's rates, and bonds that break without one a ceiling, from rejoining at every collision. Surfaces, chains and routes of several steps aren't counted, and can be far faster. Against 5 measured rates of silanes' and aluminium alkyls' eliminations at high pressure, the rates were off by a mean factor of 18.1 in ωB97M-V, 19.8 in PBE0-D3(BJ) and 86.0 in r²SCAN-D4. So ωB97M-V missed our pass mark (tenfold, with differences under 50% off and 85% right in sign). No transition metal's rate was checked, nor the slowing at low pressure. These rates aren't in the simulation.", "Cu(hfac)(vtms)": {"fastest_at_400_°C": "Cu(hfac)(vtms) → Cu(hfac) + vtms", "log10 of a ceiling on the calculated channels' forward rate per second at 200, 300 and 400 °C": {"ωB97M-V": [1.1, 4.4, 6.4], "PBE0-D3(BJ)": [-0.4, 3.1, 5.6], "r²SCAN-D4": [-4.1, 0.1, 3.0], "ωB97M(2)": [-2.0, 1.8, 4.5], "CCSD(T)": [-1.2, 2.4, 5.0]}}, "O3": {"fastest_at_400_°C": "O3 → O2 + O", "log10 of a ceiling on the calculated channels' forward rate per second at 200, 300 and 400 °C": {"ωB97M-V": [0.5, 1.8, 2.7], "PBE0-D3(BJ)": [0.5, 1.8, 2.7], "r²SCAN-D4": [-1.4, 0.2, 1.4], "ωB97M(2)": [0.3, 1.6, 2.5], "CCSD(T)": [-1.6, 0.1, 1.3]}}, "H2": {"fastest_at_400_°C": "H2 → 2 H", "log10 of a ceiling on the calculated channels' forward rate per second at 200, 300 and 400 °C": {"ωB97M-V": [-39.8, -31.6, -25.8], "PBE0-D3(BJ)": [-38.0, -30.1, -24.5], "r²SCAN-D4": [-39.4, -31.3, -25.6], "ωB97M(2)": [-39.8, -31.6, -25.8], "CCSD(T)": [-40.2, -31.9, -26.1]}}}}, "simulated_growth": {"RPBE": {"at_400_°C_where_the_cycles_give_no_growth": {"left_on_each_nm2": {}}}}, "one_simulated_cycle": {"about": "Only the largest amounts are given.", "doses": [{"dose": "Cu(hfac)(vtms)", "gases_given_off_less_taken_up": {"Cu(hfac)(vtms)(g)": -3.8, "vtms(g)": 3.8, "HF(g)": 1.8, "Cu(hfac)2(g)": 0.56, "C2H2(g)": 0.23, "Hhfac(g)": 0.16, "H2(g)": 0.017}, "left_after_its_purge": {"CF3C(O)CC(CF3)O*": 2.0, "CCO*": 1.2, "F*": 1.2}}, {"dose": "O3", "gases_given_off_less_taken_up": {"O2(g)": 14000000, "O3(g)": -9600000, "CO2(g)": 8.0, "CO(g)": 0.8}, "left_after_its_purge": {"F*": 8.8, "O*": 8.6, "CF3C(O)CC(CF3)O*": 0.75}}, {"dose": "H2", "gases_given_off_less_taken_up": {"HF(g)": 13, "H2(g)": -11, "H2O(g)": 4.3, "CO2(g)": 2.5, "CO(g)": 0.33, "CH2CO(g)": 0.17, "CH4(g)": 0.058}, "left_after_its_purge": {"CCO*": 0.2}}]}}